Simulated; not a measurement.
{"material": "amorphous Ba₂Lu₂O₅ on GaN", "family": "amorphous insulators on GaN and silicon carbide", "design": {"channel": "GaN", "host": "Lu", "guest": "Ba", "share": 0.5, "nitrogen": 0}, "what": "one periodic stack of amorphous Ba₂Lu₂O₅ and GaN(0001), with two interfaces", "formula": "Ba22Ga120Lu22H18N120O64", "method": "Quenched from the melt with the learned potential PET-MAD, and partly relaxed in r²SCAN with the channel's inner planes held. The barriers use this stack's line-up, HSE06 edges for the channel, and dielectric-dependent PBE0 edges for the vibrating glass. The channel is two mirrored halves, whose backs are capped with hydrogen and face each other across a gap.", "check_against_measurements": {"summary": "Barriers for holes were compared with 18 photoemission values from three groups, mostly of simple oxides on GaN. A change of insulator within one group's values was 0.63 eV off, against 1.03 eV for predicting no change, but among the metal oxides alone it was hardly better than predicting no change. Barriers for electrons failed the same check (1.6 eV off, no better than no change), and oxynitrides, the interface's own dipole and the other properties are unchecked.", "properties": {"barrier for holes": {"bar": "missed, with an error in a change of 0.63 eV, where 0.5 was allowed and predicting no change gives 1.03", "least_change_taken_as_resolved": "0.65 eV"}}, "failed": {"barrier for electrons": "an error in a change of 1.63 eV, against a bar of 0.50 and 1.60 for predicting no change"}}, "known_limit": "Against 12 measured cases on GaN and SiC, ten of this method's conduction edges were within about 0.8 eV, as often high as low. MgO's was about 3 eV too low, and that of an oxide of Al and Ti 1.5 eV too high. So a change in the barrier for electrons between insulators was no better than predicting none.", "caveats": ["By our own rule, a cell is partly crystallised if its cations' strongest Bragg peak is over half a perfect crystal's. Glassy ones have 0.15 to 0.4 of it, and some lie between.", "The hybrid's gaps of these glasses can miss those of real films by about 2 eV either way. Silica's is 9.9 eV against a measured 8.9 (Afanas'ev and Stesmans, 2000), and MgO's barriers on GaN are 2.3 eV for holes and 0.1 for electrons, against a measured 1.2 and 2.8 (Supardan and colleagues, 2019)."], "quench_ps": 13.8, "partly_crystallised": false, "strongest_bragg_peak_of_the_cations": 0.271, "barriers_ev": {"electrons": 2.227, "holes": -0.513}, "r2scan_gap_at_one_k_point_ev": 0.904, "largest_force_left_ev_angstrom": 0.351, "structure_from_learned_potential": {"lattice_angstrom": [[9.567, 5.524, 0.0], [-9.567, 5.524, 0.0], [0.0, 0.0, 51.029]], "sites_fractional": [["Ga", 0.0026, 0.5053, 0.55], ["Ga", 0.1719, 0.8356, 0.5488], ["Ga", 0.9988, 0.9988, 0.543], ["Ga", 0.1665, 0.3363, 0.5421], ["Ga", 0.3382, 0.6751, 0.5505], ["Ga", 0.3357, 0.1662, 0.5518], ["Ga", 0.499, 0.498, 0.5513], ["Ga", 0.6681, 0.8344, 0.5495], ["Ga", 0.5019, 0.0068, 0.5502], ["Ga", 0.6694, 0.3345, 0.5511], ["Ga", 0.8305, 0.6676, 0.5502], ["Ga", 0.8389, 0.1715, 0.5533], ["N", 0.1701, 0.668, 0.5368], ["N", 0.3348, 0.004, 0.5367], ["N", 0.1681, 0.1679, 0.5377], ["N", 0.3354, 0.5033, 0.5378], ["N", 0.5036, 0.8394, 0.5371], ["N", 0.5003, 0.333, 0.5382], ["N", 0.6636, 0.6648, 0.5373], ["N", 0.8351, 0.0049, 0.5375], ["N", 0.6731, 0.17, 0.5381], ["N", 0.8339, 0.5027, 0.5376], ["N", 0.0003, 0.8329, 0.5369], ["N", 0.0002, 0.3366, 0.5369], ["Ga", 0.1672, 0.6664, 0.4989], ["Ga", 0.3343, 0.0007, 0.4989], ["Ga", 0.1689, 0.1664, 0.4975], ["Ga", 0.3367, 0.5034, 0.4984], ["Ga", 0.5003, 0.8347, 0.4991], ["Ga", 0.5008, 0.3334, 0.4997], ["Ga", 0.6663, 0.6662, 0.4991], ["Ga", 0.8312, 0.0009, 0.4985], ["Ga", 0.6673, 0.1671, 0.4997], ["Ga", 0.8327, 0.4998, 0.4993], ["Ga", 0.9998, 0.8308, 0.4981], ["Ga", 0.997, 0.3335, 0.4983], ["N", 0.0, 0.5, 0.4864], ["N", 0.1667, 0.8333, 0.4864], ["N", 0.0, 0.0, 0.4864], ["N", 0.1667, 0.3333, 0.4864], ["N", 0.3333, 0.6667, 0.4864], ["N", 0.3333, 0.1667, 0.4864], ["N", 0.5, 0.5, 0.4864], ["N", 0.6667, 0.8333, 0.4864], ["N", 0.5, 0.0, 0.4864], ["N", 0.6667, 0.3333, 0.4864], ["N", 0.8333, 0.6667, 0.4864], ["N", 0.8333, 0.1667, 0.4864], ["Ga", 0.0, 0.5, 0.448], ["Ga", 0.1667, 0.8333, 0.448], ["Ga", 0.0, 0.0, 0.448], ["Ga", 0.1667, 0.3333, 0.448], ["Ga", 0.3333, 0.6667, 0.448], ["Ga", 0.3333, 0.1667, 0.448], ["Ga", 0.5, 0.5, 0.448], ["Ga", 0.6667, 0.8333, 0.448], ["Ga", 0.5, 0.0, 0.448], ["Ga", 0.6667, 0.3333, 0.448], ["Ga", 0.8333, 0.6667, 0.448], ["Ga", 0.8333, 0.1667, 0.448], ["N", 0.1667, 0.6667, 0.4355], ["N", 0.3333, 1.0, 0.4355], ["N", 0.1667, 0.1667, 0.4355], ["N", 0.3333, 0.5, 0.4355], ["N", 0.5, 0.8333, 0.4355], ["N", 0.5, 0.3333, 0.4355], ["N", 0.6667, 0.6667, 0.4355], ["N", 0.8333, 1.0, 0.4355], ["N", 0.6667, 0.1667, 0.4355], ["N", 0.8333, 0.5, 0.4355], ["N", 0.0, 0.8333, 0.4355], ["N", 1.0, 0.3333, 0.4355], ["Ga", 0.1667, 0.6667, 0.3971], ["Ga", 0.3333, 1.0, 0.3971], ["Ga", 0.1667, 0.1667, 0.3971], ["Ga", 0.3333, 0.5, 0.3971], ["Ga", 0.5, 0.8333, 0.3971], ["Ga", 0.5, 0.3333, 0.3971], ["Ga", 0.6667, 0.6667, 0.3971], ["Ga", 0.8333, 1.0, 0.3971], ["Ga", 0.6667, 0.1667, 0.3971], ["Ga", 0.8333, 0.5, 0.3971], ["Ga", 0.0, 0.8333, 0.3971], ["Ga", 1.0, 0.3333, 0.3971], ["N", 0.0, 0.5, 0.3846], ["N", 0.1667, 0.8333, 0.3846], ["N", 0.0, 0.0, 0.3846], ["N", 0.1667, 0.3333, 0.3846], ["N", 0.3333, 0.6667, 0.3846], ["N", 0.3333, 0.1667, 0.3846], ["N", 0.5, 0.5, 0.3846], ["N", 0.6667, 0.8333, 0.3846], ["N", 0.5, 0.0, 0.3846], ["N", 0.6667, 0.3333, 0.3846], ["N", 0.8333, 0.6667, 0.3846], ["N", 0.8333, 0.1667, 0.3846], ["Ga", 0.0, 0.5, 0.3463], ["Ga", 0.1667, 0.8333, 0.3463], ["Ga", 0.0, 0.0, 0.3463], ["Ga", 0.1667, 0.3333, 0.3463], ["Ga", 0.3333, 0.6667, 0.3463], ["Ga", 0.3333, 0.1667, 0.3463], ["Ga", 0.5, 0.5, 0.3463], ["Ga", 0.6667, 0.8333, 0.3463], ["Ga", 0.5, 0.0, 0.3463], ["Ga", 0.6667, 0.3333, 0.3463], ["Ga", 0.8333, 0.6667, 0.3463], ["Ga", 0.8333, 0.1667, 0.3463], ["N", 0.1667, 0.6667, 0.3337], ["N", 0.3333, 1.0, 0.3337], ["N", 0.1667, 0.1667, 0.3337], ["N", 0.3333, 0.5, 0.3337], ["N", 0.5, 0.8333, 0.3337], ["N", 0.5, 0.3333, 0.3337], ["N", 0.6667, 0.6667, 0.3337], ["N", 0.8333, 1.0, 0.3337], ["N", 0.6667, 0.1667, 0.3337], ["N", 0.8333, 0.5, 0.3337], ["N", 0.0, 0.8333, 0.3337], ["N", 1.0, 0.3333, 0.3337], ["H", 0.3333, 1.0, 0.3137], ["H", 0.1667, 0.1667, 0.3137], ["H", 0.3333, 0.5, 0.3137], ["H", 0.5, 0.8333, 0.3137], ["H", 0.6667, 0.6667, 0.3137], ["H", 0.6667, 0.1667, 0.3137], ["H", 0.8333, 0.5, 0.3137], ["H", 0.0, 0.8333, 0.3137], ["H", 1.0, 0.3333, 0.3137], ["Ga", 0.0034, 0.5152, 0.9994], ["Ga", 0.1743, 0.8369, 0.9973], ["Ga", 0.0047, 0.0053, 0.9961], ["Ga", 0.1698, 0.3379, 0.0108], ["Ga", 0.3339, 0.6618, 0.9981], ["Ga", 0.3359, 0.1763, 0.9995], ["Ga", 0.5032, 0.5001, 0.0017], ["Ga", 0.6738, 0.8363, 0.997], ["Ga", 0.4999, 0.001, 0.0073], ["Ga", 0.6647, 0.3353, 0.9979], ["Ga", 0.8348, 0.6656, 0.0079], ["Ga", 0.8385, 0.1754, 0.9966], ["N", 0.1751, 0.6739, 0.0122], ["N", 0.3345, 0.0065, 0.0128], ["N", 0.1652, 0.1666, 0.0135], ["N", 0.3388, 0.5036, 0.0147], ["N", 0.5027, 0.8328, 0.0112], ["N", 0.5032, 0.3337, 0.0136], ["N", 0.6699, 0.6716, 0.0136], ["N", 0.8384, 0.0071, 0.0101], ["N", 0.6697, 0.1696, 0.0116], ["N", 0.8296, 0.4958, 0.014], ["N", 0.0047, 0.8364, 0.0109], ["N", 0.0025, 0.3431, 0.012], ["Ga", 0.1683, 0.668, 0.0502], ["Ga", 0.3316, 0.0006, 0.0514], ["Ga", 0.1663, 0.1633, 0.0519], ["Ga", 0.3367, 0.5034, 0.0526], ["Ga", 0.5005, 0.831, 0.0508], ["Ga", 0.5008, 0.3329, 0.051], ["Ga", 0.6657, 0.6677, 0.0518], ["Ga", 0.8343, 0.0011, 0.0492], ["Ga", 0.6691, 0.1693, 0.0509], ["Ga", 0.8323, 0.4974, 0.052], ["Ga", 0.0032, 0.8363, 0.0507], ["Ga", 0.9967, 0.3342, 0.0514], ["N", 0.0, 0.5, 0.0634], ["N", 0.1667, 0.8333, 0.0634], ["N", 0.0, 0.0, 0.0634], ["N", 0.1667, 0.3333, 0.0634], ["N", 0.3333, 0.6667, 0.0634], ["N", 0.3333, 0.1667, 0.0634], ["N", 0.5, 0.5, 0.0634], ["N", 0.6667, 0.8333, 0.0634], ["N", 0.5, 0.0, 0.0634], ["N", 0.6667, 0.3333, 0.0634], ["N", 0.8333, 0.6667, 0.0634], ["N", 0.8333, 0.1667, 0.0634], ["Ga", 0.0, 0.5, 0.1018], ["Ga", 0.1667, 0.8333, 0.1018], ["Ga", 0.0, 0.0, 0.1018], ["Ga", 0.1667, 0.3333, 0.1018], ["Ga", 0.3333, 0.6667, 0.1018], ["Ga", 0.3333, 0.1667, 0.1018], ["Ga", 0.5, 0.5, 0.1018], ["Ga", 0.6667, 0.8333, 0.1018], ["Ga", 0.5, 0.0, 0.1018], ["Ga", 0.6667, 0.3333, 0.1018], ["Ga", 0.8333, 0.6667, 0.1018], ["Ga", 0.8333, 0.1667, 0.1018], ["N", 0.1667, 0.6667, 0.1143], ["N", 0.3333, 1.0, 0.1143], ["N", 0.1667, 0.1667, 0.1143], ["N", 0.3333, 0.5, 0.1143], ["N", 0.5, 0.8333, 0.1143], ["N", 0.5, 0.3333, 0.1143], ["N", 0.6667, 0.6667, 0.1143], ["N", 0.8333, 1.0, 0.1143], ["N", 0.6667, 0.1667, 0.1143], ["N", 0.8333, 0.5, 0.1143], ["N", 0.0, 0.8333, 0.1143], ["N", 1.0, 0.3333, 0.1143], ["Ga", 0.1667, 0.6667, 0.1527], ["Ga", 0.3333, 1.0, 0.1527], ["Ga", 0.1667, 0.1667, 0.1527], ["Ga", 0.3333, 0.5, 0.1527], ["Ga", 0.5, 0.8333, 0.1527], ["Ga", 0.5, 0.3333, 0.1527], ["Ga", 0.6667, 0.6667, 0.1527], ["Ga", 0.8333, 1.0, 0.1527], ["Ga", 0.6667, 0.1667, 0.1527], ["Ga", 0.8333, 0.5, 0.1527], ["Ga", 0.0, 0.8333, 0.1527], ["Ga", 1.0, 0.3333, 0.1527], ["N", 0.0, 0.5, 0.1652], ["N", 0.1667, 0.8333, 0.1652], ["N", 0.0, 0.0, 0.1652], ["N", 0.1667, 0.3333, 0.1652], ["N", 0.3333, 0.6667, 0.1652], ["N", 0.3333, 0.1667, 0.1652], ["N", 0.5, 0.5, 0.1652], ["N", 0.6667, 0.8333, 0.1652], ["N", 0.5, 0.0, 0.1652], ["N", 0.6667, 0.3333, 0.1652], ["N", 0.8333, 0.6667, 0.1652], ["N", 0.8333, 0.1667, 0.1652], ["Ga", 0.0, 0.5, 0.2036], ["Ga", 0.1667, 0.8333, 0.2036], ["Ga", 0.0, 0.0, 0.2036], ["Ga", 0.1667, 0.3333, 0.2036], ["Ga", 0.3333, 0.6667, 0.2036], ["Ga", 0.3333, 0.1667, 0.2036], ["Ga", 0.5, 0.5, 0.2036], ["Ga", 0.6667, 0.8333, 0.2036], ["Ga", 0.5, 0.0, 0.2036], ["Ga", 0.6667, 0.3333, 0.2036], ["Ga", 0.8333, 0.6667, 0.2036], ["Ga", 0.8333, 0.1667, 0.2036], ["N", 0.1667, 0.6667, 0.2161], ["N", 0.3333, 1.0, 0.2161], ["N", 0.1667, 0.1667, 0.2161], ["N", 0.3333, 0.5, 0.2161], ["N", 0.5, 0.8333, 0.2161], ["N", 0.5, 0.3333, 0.2161], ["N", 0.6667, 0.6667, 0.2161], ["N", 0.8333, 1.0, 0.2161], ["N", 0.6667, 0.1667, 0.2161], ["N", 0.8333, 0.5, 0.2161], ["N", 0.0, 0.8333, 0.2161], ["N", 1.0, 0.3333, 0.2161], ["H", 0.3333, 1.0, 0.2361], ["H", 0.1667, 0.1667, 0.2361], ["H", 0.3333, 0.5, 0.2361], ["H", 0.5, 0.8333, 0.2361], ["H", 0.6667, 0.6667, 0.2361], ["H", 0.6667, 0.1667, 0.2361], ["H", 0.8333, 0.5, 0.2361], ["H", 0.0, 0.8333, 0.2361], ["H", 1.0, 0.3333, 0.2361], ["Ba", 0.1027, 0.4182, 0.699], ["Lu", 0.7705, 0.107, 0.6763], ["O", 0.6224, 0.9025, 0.6888], ["O", 0.36, 0.6872, 0.5861], ["O", 0.1774, 0.8509, 0.8171], ["Ba", 0.9083, 0.7615, 0.8144], ["O", 0.6519, 0.6966, 0.7976], ["O", 0.037, 0.0157, 0.961], ["O", 0.3815, 0.5471, 0.8548], ["Ba", 0.7819, 0.7798, 0.6785], ["O", 0.4908, 0.7988, 0.9168], ["O", 0.9717, 0.5303, 0.8574], ["O", 0.3901, 0.1643, 0.6386], ["Lu", 0.9578, 0.3846, 0.8856], ["Lu", 0.6517, 0.6555, 0.6085], ["O", 0.8313, 0.6833, 0.5862], ["O", 0.0032, 0.5108, 0.5857], ["O", 0.9048, 0.8641, 0.7235], ["O", 0.7612, 0.2835, 0.9037], ["Lu", 0.2784, 0.3722, 0.8782], ["O", 0.5082, 0.4973, 0.9672], ["O", 0.6243, 0.5766, 0.7045], ["O", 0.6709, 0.331, 0.5874], ["Ba", 0.1063, 0.8035, 0.7301], ["O", 0.3454, 0.567, 0.7254], ["O", 0.9285, 0.5875, 0.9101], ["O", 0.8873, 0.7512, 0.8613], ["O", 0.3261, 0.1616, 0.5874], ["Lu", 0.4398, 0.7705, 0.6658], ["Ba", 0.7112, 0.4995, 0.8798], ["Lu", 0.0727, 0.0741, 0.7123], ["Ba", 0.7597, 0.2358, 0.7497], ["O", 0.2203, 0.8757, 0.9629], ["Ba", 0.3643, 0.0453, 0.8503], ["Lu", 0.4268, 0.4197, 0.7189], ["Lu", 0.3682, 0.175, 0.7596], ["O", 0.2382, 0.5917, 0.6604], ["O", 0.1684, 0.8327, 0.5841], ["Ba", 0.4166, 0.1006, 0.687], ["O", 0.0918, 0.9092, 0.906], ["Ba", 0.1918, 0.6034, 0.8279], ["O", 0.4911, 0.0108, 0.5861], ["Ba", 0.011, 0.0363, 0.8642], ["O", 0.2895, 0.22, 0.8569], ["O", 0.7014, 0.9808, 0.7662], ["Ba", 0.4937, 0.7909, 0.8686], ["O", 0.1525, 0.0819, 0.7511], ["Ba", 0.6077, 0.0627, 0.9319], ["O", 0.4996, 0.9074, 0.8205], ["Ba", 0.2203, 0.6987, 0.9295], ["Lu", 0.4981, 0.3495, 0.9387], ["O", 0.8768, 0.2002, 0.588], ["O", 0.9523, 0.0968, 0.6794], ["O", 0.6777, 0.8349, 0.5849], ["O", 0.057, 0.4351, 0.922], ["Ba", 0.8803, 0.7556, 0.94], ["Ba", 0.1965, 0.5028, 0.615], ["Lu", 0.2262, 0.0289, 0.938], ["Ba", 0.1326, 0.094, 0.648], ["O", 0.6776, 0.8132, 0.9622], ["O", 0.6539, 0.5037, 0.6338], ["Ba", 0.4271, 0.4239, 0.8127], ["Lu", 0.9974, 0.685, 0.6064], ["O", 0.8552, 0.2226, 0.9621], ["O", 0.5038, 0.2713, 0.7271], ["Lu", 0.5253, 0.8606, 0.6052], ["O", 0.7474, 0.219, 0.6454], ["O", 0.2481, 0.274, 0.6971], ["O", 0.3263, 0.207, 0.9649], ["Lu", 0.1393, 0.7235, 0.6647], ["O", 0.0592, 0.2749, 0.8761], ["O", 0.5725, 0.7489, 0.6361], ["O", 0.7893, 0.2491, 0.7037], ["O", 0.872, 0.981, 0.8197], ["O", 0.2615, 0.7866, 0.8737], ["Lu", 0.3523, 0.9146, 0.7927], ["O", 0.1998, 0.4058, 0.8019], ["Lu", 0.8658, 0.4061, 0.9406], ["O", 0.9772, 0.5383, 0.6361], ["Lu", 0.3167, 0.9836, 0.6113], ["O", 0.3813, 0.3932, 0.7615], ["Ba", 0.7617, 0.4391, 0.6758], ["O", 0.3275, 0.6158, 0.9639], ["O", 0.6396, 0.5688, 0.9198], ["Lu", 0.0489, 0.731, 0.8796], ["Lu", 0.2431, 0.496, 0.7634], ["O", 0.3176, 0.8325, 0.6918], ["O", 0.359, 0.977, 0.7523], ["O", 0.4889, 0.4861, 0.5877], ["Ba", 0.6894, 0.7247, 0.7468], ["Ba", 0.0312, 0.1618, 0.7838], ["O", 0.3463, 0.3942, 0.9175], ["Lu", 0.8306, 0.3303, 0.6105], ["O", 0.9844, 0.5726, 0.9671], ["Ba", 0.4589, 0.8378, 0.7328], ["O", 0.4172, 0.1448, 0.7989], ["O", 0.1481, 0.971, 0.6893], ["O", 0.2901, 0.7019, 0.7761], ["O", 0.3943, 0.8739, 0.636], ["O", 0.1074, 0.8521, 0.6348], ["O", 0.0363, 0.3537, 0.7504], ["Ba", 0.1384, 0.3036, 0.9481], ["O", 0.9961, 0.6205, 0.6941], ["Lu", 0.5141, 0.65, 0.9397], ["Lu", 0.6695, 0.8927, 0.8033], ["Lu", 0.5084, 0.3257, 0.6107], ["O", 0.4283, 0.1404, 0.9213], ["O", 0.6641, 0.3356, 0.962]]}, "structure_after_r2scan": {"lattice_angstrom": [[9.567, 5.524, 0.0], [-9.567, 5.524, 0.0], [0.0, 0.0, 51.029]], "sites_fractional": [["Ga", 0.0008, 0.5024, 0.5494], ["Ga", 0.1686, 0.8326, 0.549], ["Ga", 0.997, 0.9969, 0.5439], ["Ga", 0.1638, 0.3335, 0.5426], ["Ga", 0.3357, 0.6723, 0.5509], ["Ga", 0.3328, 0.1619, 0.5521], ["Ga", 0.4953, 0.4933, 0.5515], ["Ga", 0.6654, 0.8312, 0.5503], ["Ga", 0.4986, 0.0026, 0.5511], ["Ga", 0.6674, 0.3314, 0.5512], ["Ga", 0.827, 0.6644, 0.5503], ["Ga", 0.8382, 0.1694, 0.5531], ["N", 0.1688, 0.6664, 0.5365], ["N", 0.3325, 0.0006, 0.5367], ["N", 0.1663, 0.1656, 0.5374], ["N", 0.3331, 0.5004, 0.5377], ["N", 0.5017, 0.8366, 0.5373], ["N", 0.4981, 0.3293, 0.5381], ["N", 0.6603, 0.6617, 0.5374], ["N", 0.8326, 0.0012, 0.5376], ["N", 0.6704, 0.1662, 0.5384], ["N", 0.8315, 0.5001, 0.5374], ["N", 0.997, 0.8306, 0.5368], ["N", 0.9983, 0.3339, 0.5362], ["Ga", 0.1675, 0.6665, 0.499], ["Ga", 0.3342, 0.0003, 0.4992], ["Ga", 0.1686, 0.1661, 0.498], ["Ga", 0.3362, 0.5031, 0.4988], ["Ga", 0.5001, 0.8346, 0.4996], ["Ga", 0.5005, 0.333, 0.5], ["Ga", 0.6658, 0.6658, 0.4995], ["Ga", 0.8309, 0.0005, 0.499], ["Ga", 0.6668, 0.1665, 0.5002], ["Ga", 0.8322, 0.4995, 0.4995], ["Ga", 0.9995, 0.8308, 0.4985], ["Ga", 0.9972, 0.3333, 0.4983], ["N", 0.0, 0.5, 0.4864], ["N", 0.1667, 0.8333, 0.4864], ["N", 0.0, 0.0, 0.4864], ["N", 0.1667, 0.3333, 0.4864], ["N", 0.3333, 0.6667, 0.4864], ["N", 0.3333, 0.1667, 0.4864], ["N", 0.5, 0.5, 0.4864], ["N", 0.6667, 0.8333, 0.4864], ["N", 0.5, 0.0, 0.4864], ["N", 0.6667, 0.3333, 0.4864], ["N", 0.8333, 0.6667, 0.4864], ["N", 0.8333, 0.1667, 0.4864], ["Ga", 0.0, 0.5, 0.448], ["Ga", 0.1667, 0.8333, 0.448], ["Ga", 0.0, 0.0, 0.448], ["Ga", 0.1667, 0.3333, 0.448], ["Ga", 0.3333, 0.6667, 0.448], ["Ga", 0.3333, 0.1667, 0.448], ["Ga", 0.5, 0.5, 0.448], ["Ga", 0.6667, 0.8333, 0.448], ["Ga", 0.5, 0.0, 0.448], ["Ga", 0.6667, 0.3333, 0.448], ["Ga", 0.8333, 0.6667, 0.448], ["Ga", 0.8333, 0.1667, 0.448], ["N", 0.1667, 0.6667, 0.4355], ["N", 0.3333, 1.0, 0.4355], ["N", 0.1667, 0.1667, 0.4355], ["N", 0.3333, 0.5, 0.4355], ["N", 0.5, 0.8333, 0.4355], ["N", 0.5, 0.3333, 0.4355], ["N", 0.6667, 0.6667, 0.4355], ["N", 0.8333, 1.0, 0.4355], ["N", 0.6667, 0.1667, 0.4355], ["N", 0.8333, 0.5, 0.4355], ["N", 0.0, 0.8333, 0.4355], ["N", 1.0, 0.3333, 0.4355], ["Ga", 0.1667, 0.6667, 0.3971], ["Ga", 0.3333, 1.0, 0.3971], ["Ga", 0.1667, 0.1667, 0.3971], ["Ga", 0.3333, 0.5, 0.3971], ["Ga", 0.5, 0.8333, 0.3971], ["Ga", 0.5, 0.3333, 0.3971], ["Ga", 0.6667, 0.6667, 0.3971], ["Ga", 0.8333, 1.0, 0.3971], ["Ga", 0.6667, 0.1667, 0.3971], ["Ga", 0.8333, 0.5, 0.3971], ["Ga", 0.0, 0.8333, 0.3971], ["Ga", 1.0, 0.3333, 0.3971], ["N", 0.0, 0.5, 0.3846], ["N", 0.1667, 0.8333, 0.3846], ["N", 0.0, 0.0, 0.3846], ["N", 0.1667, 0.3333, 0.3846], ["N", 0.3333, 0.6667, 0.3846], ["N", 0.3333, 0.1667, 0.3846], ["N", 0.5, 0.5, 0.3846], ["N", 0.6667, 0.8333, 0.3846], ["N", 0.5, 0.0, 0.3846], ["N", 0.6667, 0.3333, 0.3846], ["N", 0.8333, 0.6667, 0.3846], ["N", 0.8333, 0.1667, 0.3846], ["Ga", 0.0, 0.5, 0.3463], ["Ga", 0.1667, 0.8333, 0.3463], ["Ga", 0.0, 0.0, 0.3463], ["Ga", 0.1667, 0.3333, 0.3463], ["Ga", 0.3333, 0.6667, 0.3463], ["Ga", 0.3333, 0.1667, 0.3463], ["Ga", 0.5, 0.5, 0.3463], ["Ga", 0.6667, 0.8333, 0.3463], ["Ga", 0.5, 0.0, 0.3463], ["Ga", 0.6667, 0.3333, 0.3463], ["Ga", 0.8333, 0.6667, 0.3463], ["Ga", 0.8333, 0.1667, 0.3463], ["N", 0.1667, 0.6667, 0.3337], ["N", 0.3333, 1.0, 0.3337], ["N", 0.1667, 0.1667, 0.3337], ["N", 0.3333, 0.5, 0.3337], ["N", 0.5, 0.8333, 0.3337], ["N", 0.5, 0.3333, 0.3337], ["N", 0.6667, 0.6667, 0.3337], ["N", 0.8333, 1.0, 0.3337], ["N", 0.6667, 0.1667, 0.3337], ["N", 0.8333, 0.5, 0.3337], ["N", 0.0, 0.8333, 0.3337], ["N", 1.0, 0.3333, 0.3337], ["H", 0.3333, 1.0, 0.3137], ["H", 0.1667, 0.1667, 0.3137], ["H", 0.3333, 0.5, 0.3137], ["H", 0.5, 0.8333, 0.3137], ["H", 0.6667, 0.6667, 0.3137], ["H", 0.6667, 0.1667, 0.3137], ["H", 0.8333, 0.5, 0.3137], ["H", 0.0, 0.8333, 0.3137], ["H", 1.0, 0.3333, 0.3137], ["Ga", 0.0013, 0.5143, 0.9987], ["Ga", 0.1716, 0.8367, 0.9965], ["Ga", 0.0026, 0.005, 0.9954], ["Ga", 0.1683, 0.3369, 0.0099], ["Ga", 0.3316, 0.6635, 0.9978], ["Ga", 0.3345, 0.1738, 0.9997], ["Ga", 0.4972, 0.4968, 0.0001], ["Ga", 0.6731, 0.8369, 0.9976], ["Ga", 0.4984, 0.0009, 0.0067], ["Ga", 0.6639, 0.3357, 0.9976], ["Ga", 0.8341, 0.6644, 0.0069], ["Ga", 0.837, 0.1742, 0.9966], ["N", 0.1722, 0.674, 0.0121], ["N", 0.3327, 0.0046, 0.0128], ["N", 0.1637, 0.1659, 0.0135], ["N", 0.3361, 0.5041, 0.0144], ["N", 0.5019, 0.8332, 0.0115], ["N", 0.5021, 0.3345, 0.0133], ["N", 0.6668, 0.6678, 0.0127], ["N", 0.8374, 0.0067, 0.0106], ["N", 0.6681, 0.1696, 0.0116], ["N", 0.829, 0.4956, 0.0139], ["N", 0.0025, 0.8362, 0.011], ["N", 0.0013, 0.3427, 0.0121], ["Ga", 0.1678, 0.6681, 0.0499], ["Ga", 0.3313, 0.0003, 0.0511], ["Ga", 0.166, 0.1634, 0.0515], ["Ga", 0.3363, 0.5032, 0.0521], ["Ga", 0.5003, 0.8313, 0.0506], ["Ga", 0.5008, 0.3334, 0.0506], ["Ga", 0.6653, 0.6669, 0.0511], ["Ga", 0.8346, 0.0013, 0.0491], ["Ga", 0.6688, 0.1693, 0.0506], ["Ga", 0.8323, 0.4976, 0.0516], ["Ga", 0.0028, 0.8361, 0.0502], ["Ga", 0.9969, 0.3346, 0.051], ["N", 0.0, 0.5, 0.0634], ["N", 0.1667, 0.8333, 0.0634], ["N", 0.0, 0.0, 0.0634], ["N", 0.1667, 0.3333, 0.0634], ["N", 0.3333, 0.6667, 0.0634], ["N", 0.3333, 0.1667, 0.0634], ["N", 0.5, 0.5, 0.0634], ["N", 0.6667, 0.8333, 0.0634], ["N", 0.5, 0.0, 0.0634], ["N", 0.6667, 0.3333, 0.0634], ["N", 0.8333, 0.6667, 0.0634], ["N", 0.8333, 0.1667, 0.0634], ["Ga", 0.0, 0.5, 0.1018], ["Ga", 0.1667, 0.8333, 0.1018], ["Ga", 0.0, 0.0, 0.1018], ["Ga", 0.1667, 0.3333, 0.1018], ["Ga", 0.3333, 0.6667, 0.1018], ["Ga", 0.3333, 0.1667, 0.1018], ["Ga", 0.5, 0.5, 0.1018], ["Ga", 0.6667, 0.8333, 0.1018], ["Ga", 0.5, 0.0, 0.1018], ["Ga", 0.6667, 0.3333, 0.1018], ["Ga", 0.8333, 0.6667, 0.1018], ["Ga", 0.8333, 0.1667, 0.1018], ["N", 0.1667, 0.6667, 0.1143], ["N", 0.3333, 1.0, 0.1143], ["N", 0.1667, 0.1667, 0.1143], ["N", 0.3333, 0.5, 0.1143], ["N", 0.5, 0.8333, 0.1143], ["N", 0.5, 0.3333, 0.1143], ["N", 0.6667, 0.6667, 0.1143], ["N", 0.8333, 1.0, 0.1143], ["N", 0.6667, 0.1667, 0.1143], ["N", 0.8333, 0.5, 0.1143], ["N", 0.0, 0.8333, 0.1143], ["N", 1.0, 0.3333, 0.1143], ["Ga", 0.1667, 0.6667, 0.1527], ["Ga", 0.3333, 1.0, 0.1527], ["Ga", 0.1667, 0.1667, 0.1527], ["Ga", 0.3333, 0.5, 0.1527], ["Ga", 0.5, 0.8333, 0.1527], ["Ga", 0.5, 0.3333, 0.1527], ["Ga", 0.6667, 0.6667, 0.1527], ["Ga", 0.8333, 1.0, 0.1527], ["Ga", 0.6667, 0.1667, 0.1527], ["Ga", 0.8333, 0.5, 0.1527], ["Ga", 0.0, 0.8333, 0.1527], ["Ga", 1.0, 0.3333, 0.1527], ["N", 0.0, 0.5, 0.1652], ["N", 0.1667, 0.8333, 0.1652], ["N", 0.0, 0.0, 0.1652], ["N", 0.1667, 0.3333, 0.1652], ["N", 0.3333, 0.6667, 0.1652], ["N", 0.3333, 0.1667, 0.1652], ["N", 0.5, 0.5, 0.1652], ["N", 0.6667, 0.8333, 0.1652], ["N", 0.5, 0.0, 0.1652], ["N", 0.6667, 0.3333, 0.1652], ["N", 0.8333, 0.6667, 0.1652], ["N", 0.8333, 0.1667, 0.1652], ["Ga", 0.0, 0.5, 0.2036], ["Ga", 0.1667, 0.8333, 0.2036], ["Ga", 0.0, 0.0, 0.2036], ["Ga", 0.1667, 0.3333, 0.2036], ["Ga", 0.3333, 0.6667, 0.2036], ["Ga", 0.3333, 0.1667, 0.2036], ["Ga", 0.5, 0.5, 0.2036], ["Ga", 0.6667, 0.8333, 0.2036], ["Ga", 0.5, 0.0, 0.2036], ["Ga", 0.6667, 0.3333, 0.2036], ["Ga", 0.8333, 0.6667, 0.2036], ["Ga", 0.8333, 0.1667, 0.2036], ["N", 0.1667, 0.6667, 0.2161], ["N", 0.3333, 1.0, 0.2161], ["N", 0.1667, 0.1667, 0.2161], ["N", 0.3333, 0.5, 0.2161], ["N", 0.5, 0.8333, 0.2161], ["N", 0.5, 0.3333, 0.2161], ["N", 0.6667, 0.6667, 0.2161], ["N", 0.8333, 1.0, 0.2161], ["N", 0.6667, 0.1667, 0.2161], ["N", 0.8333, 0.5, 0.2161], ["N", 0.0, 0.8333, 0.2161], ["N", 1.0, 0.3333, 0.2161], ["H", 0.3333, 1.0, 0.2361], ["H", 0.1667, 0.1667, 0.2361], ["H", 0.3333, 0.5, 0.2361], ["H", 0.5, 0.8333, 0.2361], ["H", 0.6667, 0.6667, 0.2361], ["H", 0.6667, 0.1667, 0.2361], ["H", 0.8333, 0.5, 0.2361], ["H", 0.0, 0.8333, 0.2361], ["H", 1.0, 0.3333, 0.2361], ["Ba", 0.072, 0.3843, 0.6974], ["Lu", 0.7427, 0.0736, 0.6743], ["O", 0.5744, 0.89, 0.6888], ["O", 0.3541, 0.6785, 0.5862], ["O", 0.1475, 0.813, 0.8146], ["Ba", 0.8817, 0.7247, 0.8155], ["O", 0.6284, 0.6511, 0.7986], ["O", 0.0292, 0.0151, 0.9605], ["O", 0.4095, 0.5046, 0.8577], ["Ba", 0.7851, 0.7517, 0.6787], ["O", 0.486, 0.7934, 0.9144], ["O", 0.9204, 0.5178, 0.8538], ["O", 0.3795, 0.1459, 0.6389], ["Lu", 0.9416, 0.3896, 0.8838], ["Lu", 0.638, 0.6395, 0.6092], ["O", 0.8201, 0.6712, 0.5861], ["O", 0.0009, 0.502, 0.5846], ["O", 0.8785, 0.8358, 0.7243], ["O", 0.7583, 0.2643, 0.9046], ["Lu", 0.2487, 0.3275, 0.8753], ["O", 0.4723, 0.4837, 0.9657], ["O", 0.5892, 0.5476, 0.7028], ["O", 0.6651, 0.322, 0.5872], ["Ba", 0.0829, 0.7746, 0.7286], ["O", 0.3029, 0.5202, 0.7242], ["O", 0.9113, 0.5688, 0.9087], ["O", 0.8594, 0.749, 0.863], ["O", 0.3147, 0.1501, 0.5873], ["Lu", 0.4096, 0.7332, 0.6651], ["Ba", 0.6684, 0.5055, 0.8764], ["Lu", 0.0436, 0.0478, 0.7143], ["Ba", 0.7406, 0.1601, 0.7475], ["O", 0.21, 0.8756, 0.9622], ["Ba", 0.3238, 0.0089, 0.8459], ["Lu", 0.3916, 0.383, 0.7161], ["Lu", 0.3528, 0.1406, 0.7566], ["O", 0.2103, 0.5496, 0.6568], ["O", 0.1537, 0.8235, 0.5838], ["Ba", 0.3933, 0.0398, 0.6861], ["O", 0.0812, 0.8858, 0.9071], ["Ba", 0.147, 0.5652, 0.8254], ["O", 0.4783, 0.998, 0.5865], ["Ba", 0.9498, 0.0177, 0.8643], ["O", 0.2176, 0.1571, 0.8532], ["O", 0.6546, 0.9074, 0.7641], ["Ba", 0.457, 0.7466, 0.8662], ["O", 0.1369, 0.0452, 0.7511], ["Ba", 0.6011, 0.0513, 0.9312], ["O", 0.4606, 0.8546, 0.8185], ["Ba", 0.2118, 0.7003, 0.9271], ["Lu", 0.4876, 0.3395, 0.938], ["O", 0.887, 0.1996, 0.5872], ["O", 0.9143, 0.0466, 0.6793], ["O", 0.6714, 0.8272, 0.5855], ["O", 0.0537, 0.4301, 0.9206], ["Ba", 0.8802, 0.7442, 0.9394], ["Ba", 0.1891, 0.4724, 0.6121], ["Lu", 0.2197, 0.0332, 0.9362], ["Ba", 0.1254, 0.09, 0.6517], ["O", 0.6791, 0.8192, 0.9627], ["O", 0.6361, 0.4849, 0.6336], ["Ba", 0.4178, 0.3931, 0.8102], ["Lu", 0.9847, 0.6661, 0.6057], ["O", 0.8537, 0.2202, 0.9625], ["O", 0.4701, 0.2354, 0.7212], ["Lu", 0.5178, 0.8518, 0.6067], ["O", 0.7202, 0.1807, 0.6421], ["O", 0.2047, 0.2479, 0.6947], ["O", 0.3241, 0.2, 0.9656], ["Lu", 0.0962, 0.6738, 0.6631], ["O", 0.0439, 0.2892, 0.8686], ["O", 0.5572, 0.7302, 0.6363], ["O", 0.7793, 0.2242, 0.7017], ["O", 0.8381, 0.9468, 0.8192], ["O", 0.2211, 0.7325, 0.8721], ["Lu", 0.3218, 0.8696, 0.7896], ["O", 0.1915, 0.3823, 0.8026], ["Lu", 0.8607, 0.3969, 0.9395], ["O", 0.9522, 0.507, 0.6343], ["Lu", 0.2996, 0.964, 0.6129], ["O", 0.3599, 0.3569, 0.7595], ["Ba", 0.7047, 0.3949, 0.6786], ["O", 0.3294, 0.6322, 0.9634], ["O", 0.6174, 0.5609, 0.9203], ["Lu", 0.0203, 0.714, 0.8784], ["Lu", 0.2117, 0.4487, 0.7626], ["O", 0.2644, 0.7666, 0.6916], ["O", 0.3476, 0.9449, 0.7495], ["O", 0.477, 0.4718, 0.5875], ["Ba", 0.6659, 0.6765, 0.7468], ["Ba", 0.0397, 0.1263, 0.7883], ["O", 0.3, 0.3074, 0.915], ["Lu", 0.8215, 0.315, 0.611], ["O", 0.9796, 0.5688, 0.9665], ["Ba", 0.4248, 0.7825, 0.7315], ["O", 0.389, 0.1063, 0.7971], ["O", 0.1299, 0.9547, 0.6914], ["O", 0.2386, 0.6528, 0.7742], ["O", 0.3799, 0.8556, 0.6367], ["O", 0.0943, 0.8254, 0.6353], ["O", 0.0096, 0.282, 0.7509], ["Ba", 0.1419, 0.3116, 0.9484], ["O", 0.9375, 0.6031, 0.6906], ["Lu", 0.5172, 0.6633, 0.9407], ["Lu", 0.6362, 0.8447, 0.8024], ["Lu", 0.4973, 0.3066, 0.6108], ["O", 0.4279, 0.1281, 0.9227], ["O", 0.6627, 0.3433, 0.962]]}, "definitions": "The barrier for holes is the channel's valence edge less the insulator's, and that for electrons is the insulator's conduction edge less the channel's. By our own rule, the glass's valence edge passes over one filled level for every 20 anions, which in oxides usually puts it 0.2 to 0.7 eV under the highest, and with nitrogen can put it further. Its conduction edge passes over up to as many empty levels that are spread over fewer than ten atoms.", "run_times": ["r²SCAN and HSE06 on the channel's crystal (4 atoms): 11 s on 16 vCPUs (Intel Xeon).", "melt, quench and vibrations of the glass with PET-MAD, 6 runs (90 atoms): 1,459 to 2,701 s each on 4 vCPUs (AMD EPYC).", "r²SCAN relaxation of the glass in the DFT code, 6 runs (90 atoms): 147 to 677 s each on 16 vCPUs (AMD EPYC, Intel Xeon).", "levels of the glass in the DFT code, once with HSE06 and twice with dielectric-dependent PBE0, 6 runs (90 atoms): 462 to 1,016 s each on 16 vCPUs (AMD EPYC, Intel Xeon).", "melt and quench of the insulator on the channel with PET-MAD, 10 runs (276 atoms): 1,076 to 1,989 s each on 16 vCPUs (AMD EPYC).", "r²SCAN relaxation of the stack in the DFT code, 10 runs (366 atoms): 608 to 1,109 s each on 16 vCPUs (AMD EPYC, Intel Xeon)."]}